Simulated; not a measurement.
{"formula": "Cu2HgGeSeS3", "space_group": "Cm", "property": "shifts of the vibrations at Γ with pressure", "method": {"name": "harmonic modes at Γ, from force constants by perturbation theory in r²SCAN, in cells with 1% less and more volume, with the shape and atoms relaxed", "program": "The DFT code, with our own scripts for the modes and their slopes", "known_error": "In our tests on 14 insulators without moments, half of 62 measured slopes, all under 10 cm⁻¹ per GPa, were met within 0.4, and nine in ten within 1.1."}, "notes": ["A Grüneisen parameter is −d ln ν/d ln V, and a slope is that times the frequency over the bulk modulus, both at zero pressure and 0 K.", "Under 50 cm⁻¹ neither a Grüneisen parameter nor a slope counts as a value, since a small error in the forces can change them much.", "In our tests, two codes' Grüneisen parameters differed by up to 0.15 for lines above 170 cm⁻¹, and mostly by up to 0.4 for those from 90 to 150, and none under 90 was compared. For a line near 90 cm⁻¹ that pressure softens fast, they were −5.9 and −4.4.", "Polar modes are taken at their transverse frequencies.", "The cell's angles change too, so the axes' changes needn't add up to the volume's.", "The values leave out spin–orbit coupling.", "The remaining notes are on the crystal's structure and ground state.", "r²SCAN puts Cu's and Ag's filled d levels too high, so such a compound's gap is typically 0.6 to 1.1 eV too narrow, and can close."], "values": {"highest_mode_slope_cm-1_per_GPa": 7.9, "highest_mode_gruneisen_parameter": 1.59, "least_gruneisen_parameter_of_modes_from_50_cm-1": 0.6, "modes": [{"frequency_cm-1": 39, "symmetry": "A″", "allowed_in": "Raman and infrared", "gruneisen_parameter": null, "slope_cm-1_per_GPa": null, "kinetic_energy_and_motion": "Hg 52%, Cu 29%"}, {"frequency_cm-1": 44, "symmetry": "A′", "allowed_in": "Raman and infrared", "gruneisen_parameter": null, "slope_cm-1_per_GPa": null, "kinetic_energy_and_motion": "Hg 45%, Cu 37%"}, {"frequency_cm-1": 52, "symmetry": "A′", "allowed_in": "Raman and infrared", "gruneisen_parameter": 0.9, "slope_cm-1_per_GPa": 0.7, "kinetic_energy_and_motion": "Hg 57%, Ge 20%"}, {"frequency_cm-1": 75, "symmetry": "A″", "allowed_in": "Raman and infrared", "gruneisen_parameter": 0.6, "slope_cm-1_per_GPa": 0.7, "kinetic_energy_and_motion": "Cu 88%"}, {"frequency_cm-1": 102, "symmetry": "A′", "allowed_in": "Raman and infrared", "gruneisen_parameter": 0.7, "slope_cm-1_per_GPa": 1.0, "kinetic_energy_and_motion": "Cu 59%, Ge 21%"}, {"frequency_cm-1": 104, "symmetry": "A″", "allowed_in": "Raman and infrared", "gruneisen_parameter": 0.9, "slope_cm-1_per_GPa": 1.4, "kinetic_energy_and_motion": "Cu 59%, Ge 26%"}, {"frequency_cm-1": 131, "symmetry": "A′", "allowed_in": "Raman and infrared", "gruneisen_parameter": 2.2, "slope_cm-1_per_GPa": 4.1, "kinetic_energy_and_motion": "Cu 63%, Se 16%"}, {"frequency_cm-1": 141, "symmetry": "A″", "allowed_in": "Raman and infrared", "gruneisen_parameter": 2.4, "slope_cm-1_per_GPa": 4.6, "kinetic_energy_and_motion": "Cu 58%, Ge 17%"}, {"frequency_cm-1": 146, "symmetry": "A′", "allowed_in": "Raman and infrared", "gruneisen_parameter": 2.0, "slope_cm-1_per_GPa": 4.1, "kinetic_energy_and_motion": "Cu 51%, Se 22%"}, {"frequency_cm-1": 177, "symmetry": "A″", "allowed_in": "Raman and infrared", "gruneisen_parameter": 2.36, "slope_cm-1_per_GPa": 5.8, "kinetic_energy_and_motion": "Se 65%, Cu 23%"}, {"frequency_cm-1": 184, "symmetry": "A′", "allowed_in": "Raman and infrared", "gruneisen_parameter": 1.41, "slope_cm-1_per_GPa": 3.6, "kinetic_energy_and_motion": "Se 59%, Ge 17%"}, {"frequency_cm-1": 239, "symmetry": "A″", "allowed_in": "Raman and infrared", "gruneisen_parameter": 1.72, "slope_cm-1_per_GPa": 5.7, "kinetic_energy_and_motion": "S 84%"}, {"frequency_cm-1": 247, "symmetry": "A′", "allowed_in": "Raman and infrared", "gruneisen_parameter": 1.85, "slope_cm-1_per_GPa": 6.3, "kinetic_energy_and_motion": "S 51%, Se 35%"}, {"frequency_cm-1": 249, "symmetry": "A′", "allowed_in": "Raman and infrared", "gruneisen_parameter": 1.71, "slope_cm-1_per_GPa": 5.9, "kinetic_energy_and_motion": "S 43%, Ge 33%; stretches Cu–S"}, {"frequency_cm-1": 261, "symmetry": "A′", "allowed_in": "Raman and infrared", "gruneisen_parameter": 1.6, "slope_cm-1_per_GPa": 5.7, "kinetic_energy_and_motion": "S 76%"}, {"frequency_cm-1": 268, "symmetry": "A″", "allowed_in": "Raman and infrared", "gruneisen_parameter": 1.98, "slope_cm-1_per_GPa": 7.3, "kinetic_energy_and_motion": "S 91%; stretches Cu–S"}, {"frequency_cm-1": 272, "symmetry": "A′", "allowed_in": "Raman and infrared", "gruneisen_parameter": 1.52, "slope_cm-1_per_GPa": 5.7, "kinetic_energy_and_motion": "S 95%"}, {"frequency_cm-1": 288, "symmetry": "A″", "allowed_in": "Raman and infrared", "gruneisen_parameter": 1.89, "slope_cm-1_per_GPa": 7.5, "kinetic_energy_and_motion": "S 92%; stretches Cu–S"}, {"frequency_cm-1": 332, "symmetry": "A′", "allowed_in": "Raman and infrared", "gruneisen_parameter": 1.6, "slope_cm-1_per_GPa": 7.3, "kinetic_energy_and_motion": "S 87%; stretches Ge–S"}, {"frequency_cm-1": 342, "symmetry": "A″", "allowed_in": "Raman and infrared", "gruneisen_parameter": 1.56, "slope_cm-1_per_GPa": 7.3, "kinetic_energy_and_motion": "S 74%, Ge 26%; stretches Ge–S"}, {"frequency_cm-1": 361, "symmetry": "A′", "allowed_in": "Raman and infrared", "gruneisen_parameter": 1.59, "slope_cm-1_per_GPa": 7.9, "kinetic_energy_and_motion": "S 71%, Ge 28%; stretches Ge–S"}], "bulk_modulus_GPa": 73, "percent_change_of_axes_for_1_percent_of_volume": {"a": 0.3, "b": 0.33, "c": 0.34}}, "structure": {"cell": {"a": 7.894, "b": 7.877, "c": 6.596, "beta": 126.21}, "sites": [["Cu", "4b", 0, 0.2351, 0], ["Hg", "2a", 0.4911, 0, 0.4839], ["Ge", "2a", 0.9815, 0, 0.4806], ["Se", "2a", 0.3548, 0, 0.7649], ["S", "2a", 0.8938, 0, 0.7505], ["S", "4b", 0.3546, 0.2751, 0.2156]], "relaxed_in": "r²SCAN", "starting_structure": "a calculated one from the Open Quantum Materials Database"}, "ground_state": {"method": "r²SCAN", "program": "dft", "energy_above_hull_meV_per_atom": 24, "magnetic_order": "none"}, "notes_on_the_results": {"notes": ["A separate calculation of its harmonic spectrum, by frozen waves, found no imaginary mode at its own wavevectors."]}, "run_times": {"this_property": ["r²SCAN relaxation in a fixed cell, 7 runs (8 atoms, 245 k-points): from 12 s (1 step) to 29 s (5 steps) on 16 vCPUs (AMD EPYC), summing to 2.4 min.", "r²SCAN DFPT Γ-point phonons with their ground state, 4 runs (8 atoms): from 39 s (245 k-points) to 5.2 min (960 k-points) on 16 vCPUs, summing to 12 min.", "Together these used 3.8 vCPU-hours."]}}